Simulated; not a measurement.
{"guest": "O", "face": "δ-Ni₂Si(100)", "about": "O on the face and between the atoms under it. That bears on whether it gathers at the face of a growing film of Ni2Si, or is buried in it. The face was cut from the crystal with a = 5.02, b = 3.71, c = 7.04 Å, with Ni outermost.", "coverage": "3 O atoms in the cell, or 5.7 on each nm². One goes under the face while the others stay on their sites.", "method": "Plane-wave PAW DFT in VASP 6.6.1, with its usual datasets at 450 eV. rev-vdW-DF2 made the structures, from the proposals of the learned potential PET-MAD. RPBE, BEEF-vdW and r²SCAN+rVV10 are single points on those, with all lengths scaled to each one's own lattice. The face is an ideal one, in a small cell with no other defect, and energies are electronic unless they say otherwise. The slab is Ni40Si20, 11.9 Å thick with its lowest 24 atoms held, in a cell of 0.52 nm² by 25.6 Å. Its k-mesh is 3×3 for structures and 4×5 shifted for energies, which are extrapolated from a Gaussian smearing of 0.2 eV, and have a dipole correction. The slab's runs have no spin, and each state was tested for a magnet from one start in rev-vdW-DF2. As the clean slab relaxed, an atom moved by 0.44 Å from the ideal cut. Against rev-vdW-DF2's, lengths are +1.2% in RPBE, +0.7% in BEEF-vdW, -0.9% in r²SCAN+rVV10. A depth is measured from the surface that a ball of radius 4 Å traces as it rolls over the film's nuclei. An atom is on the face where that is negative, shallow down to 2.15 Å, and deep from there to 4.3 Å.", "search": "PET-MAD relaxed 64 layers on the lone atom's sites, and DFT 3 of them. The layer is the lowest whose atoms all stay apart and on the face. The atom that goes under is PET-MAD's most weakly bound, among those whose removal moves no other by over 0.9 Å, if there are any. PET-MAD relaxed 480 starts of that atom, on the face and under it, and found 81 minima that leave the other atoms on their sites. DFT relaxed the lowest few of each zone, and also started in up to three shallow holes where PET-MAD has no minimum. A zone's state is the lowest that ended there. Any structure in which whole planes of the film had slid was set aside, even if lower, since these values are for the unfaulted film. PET-MAD then tried 96 bands between near minima, and 48 pushes of the atom. A top is the highest saddle that DFT converged on the lowest route that was found between two states, and was followed down on both sides. A route may begin at any site on the face whose depth is less than −0.8 Å, since moves along the face are taken to be easier. A lower state or route may exist, and a hop this near the face needn't have the bulk's barrier. Last, as a test, each buried state with a film atom over 0.6 Å off its clean site was shaken at random, by about 0.08 Å an atom, and relaxed again. One such shake can miss an unstable state.", "known_errors": ["Our check against measurements, mostly quoted ones, had only lone atoms in pure metals, with no halogen and only two on a lattice site. It added the interstitials' zero-point energies. For the deepest H's energy against the enthalpy of solution in the bulk, in 14 cases (H), rev-vdW-DF2 was off by a mean 0.11 eV (24% of their mean size), and by 21% in the changes between them, which met our mark. The first figure is 42% in RPBE, 52% in BEEF-vdW and 23% in r²SCAN+rVV10. For the face's state against the deepest, beside the enthalpy of segregation, in 15 cases (C, S, Si and H), rev-vdW-DF2 was off by a mean 0.29 eV (23% of their mean size), and by 56% in the changes between them, which missed our mark. The first figure is 25% in RPBE, 25% in BEEF-vdW and 30% in r²SCAN+rVV10. Those on a lattice site were off by 0.70 eV (50%) and 0.75 eV (79%), against measurements that we had marked beforehand as weak.", "For the barriers against measured ones, most of which are of diffusion in the bulk and were set beside the inner hop's, in 15 cases (C, H, N and O), rev-vdW-DF2 was off by a mean 0.24 eV (18% of their mean size), and by 34% in the changes between them, which missed our mark. The first figure is 17% in RPBE, 19% in BEEF-vdW and 19% in r²SCAN+rVV10.", "In random samples, the differences between a case's states and tops moved by a mean 0.01 eV (1% of their mean size) and at most 0.10 eV, in 174 cases, with two more k-points each way in rev-vdW-DF2. Lone atoms' formation energies then moved by a mean 0.01 eV (1% of their mean size) and at most 0.14 eV, in 171 cases. The Bader charges' grid wasn't tested.", "Our DFT code, a second code with its own datasets, differed on the energies between states and tops by a mean 0.02 eV (1% of their mean size) and at most 0.14 eV, in 122 cases, and in r²SCAN+rVV10 by a mean 0.02 eV (1% of their mean size) and at most 0.15 eV, in 122 cases. It didn't repeat the formation energies.", "On lattice sites, a larger slab moved those differences in rev-vdW-DF2 by a mean 0.11 eV (13% of their mean size) and at most 0.53 eV, in 18 cases, and the formation energies by a mean 0.09 eV (5% of their mean size) and at most 0.59 eV, in 20 cases.", "Between the atoms, a larger slab moved those differences in rev-vdW-DF2 by a mean 0.08 eV (4% of their mean size) and at most 0.37 eV, in 9 cases, and the formation energies by a mean 0.05 eV (4% of their mean size) and at most 0.20 eV, in 9 cases.", "With three times the starts, on the same potential, 1 of 119 states and 1 of 15 tops were new or over 0.05 eV lower."], "barriers": {"from the face to the shallow state": "None is given, as the shallow state fell when shaken.", "from the shallow state to the deep state": "None is given, as the shallow state fell when shaken."}, "doubts": ["Some of these results are doubtful; see the notes after them."], "notes_on_the_results": {"doubts": ["The clean slab may be a magnet, as its test with spin gave no usable energy.", "The state on the face isn't the lowest that was found. A structure with one of the film's atoms moved by over 1.5 Å lies 0.14 eV lower, in rev-vdW-DF2 on the structures' mesh, and such structures weren't sought for themselves."]}, "run_times": ["rev-vdW-DF2 single points on a crystal at several volumes in VASP (12 atoms): 1,033 s on 16 vCPUs (AMD EPYC).", "RPBE single points on a crystal at several volumes in VASP (12 atoms): 621 s on 16 vCPUs (AMD EPYC).", "BEEF-vdW single points on a crystal at several volumes in VASP (12 atoms): 1,097 s on 16 vCPUs (AMD EPYC).", "r²SCAN+rVV10 single points on a crystal at several volumes in VASP (12 atoms): 1,146 s on 16 vCPUs (AMD EPYC).", "a search with the learned potential PET-MAD, 8 runs (60 to 63 atoms): 20 to 3,712 s each on 16 vCPUs (AMD EPYC, Intel Xeon).", "rev-vdW-DF2 relaxation of a slab in VASP, with the learned potential PET-MAD choosing the steps, 22 runs (60 to 63 atoms): 646 to 2,993 s each on 16 vCPUs (AMD EPYC, Intel Xeon).", "rev-vdW-DF2 single point on a slab in VASP, with Bader's charges by critic2, 8 runs (60 to 63 atoms): 460 to 934 s each on 16 vCPUs (AMD EPYC, Intel Xeon).", "RPBE, BEEF-vdW and r²SCAN+rVV10 single points on a slab in VASP, 5 runs (60 to 63 atoms): 3,309 to 5,930 s each on 16 vCPUs (AMD EPYC).", "rev-vdW-DF2 test for spin in VASP (60 atoms): 5,848 s on 16 vCPUs (AMD EPYC).", "rev-vdW-DF2 test for spin, force constants of a guest, and single point without it in VASP, 4 runs (63 atoms): 2,214 to 4,447 s each on 16 vCPUs (AMD EPYC, Intel Xeon).", "rev-vdW-DF2 search for a saddle in VASP, with the learned potential PET-MAD choosing the steps, 7 runs (63 atoms): 1,239 to 3,233 s each on 16 vCPUs (AMD EPYC, Intel Xeon).", "rev-vdW-DF2 band between two minima in VASP, with the learned potential PET-MAD choosing the steps, 2 runs (63 atoms): 3,926 to 6,303 s each on 32 vCPUs (AMD EPYC).", "rev-vdW-DF2 relaxations from a saddle's two sides in VASP, with the learned potential PET-MAD choosing the steps (63 atoms): 4,508 s on 16 vCPUs (AMD EPYC).", "rev-vdW-DF2 relaxation of a molecule, and its single points in four functionals, in VASP, 2 runs (2 to 3 atoms): 132 to 209 s each on 16 vCPUs (AMD EPYC)."]}